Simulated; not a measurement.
{"material": "amorphous Ge₂₅Si₁₁Se₆₄", "nominal_atomic_percent": {"Ge": 25.0, "Se": 64.0, "Si": 11.0}, "how_its_cells_were_made": "A learned potential (a NEP) cooled 6 melts of about 100 atoms (starting temperature 1200 K) at 0.7 K/ps, under 0.3 GPa, and another, PET-MAD, annealed them. VASP, in r²SCAN+rVV10 without spin, then relaxed each glass's atoms and volume at 0 K. The melts were cooled under a load, which was chosen to bring six trial glasses near their measured densities. So fast a quench leaves more disorder than a real glass has, and the composition may really crystallise or unmix.", "cell": "Number 2 of 6. One cell's values scatter about the glass's.", "atoms_in_the_cell": {"Ge": 25, "Se": 64, "Si": 11}, "structure": {"method": "A learned potential's quench, last relaxed in r²SCAN+rVV10 by our DFT code.", "cubic_cell_side_angstrom": 14.535, "positions_angstrom": {"Ge": [[2.44, 2.36, 7.96], [3.82, 3.06, 2.72], [12.96, 7.64, 14.51], [13.35, 13.8, 1.44], [5.25, 0.53, 9.86], [2.41, 2.41, 11.41], [6.95, 3.49, 4.7], [9.86, 11.13, 11.91], [5.82, 12.89, 6.9], [3.88, 5.03, 6.24], [13.91, 0.65, 4.6], [10.86, 5.26, 11.54], [10.06, 13.99, 10.76], [8.01, 10.17, 6.71], [13.9, 3.6, 3.34], [1.43, 9.76, 1.63], [8.62, 1.89, 5.94], [1.76, 3.75, 0.1], [10.48, 2.64, 8.85], [7.19, 12.04, 0.04], [9.2, 5.58, 2.79], [1.69, 1.33, 0.17], [1.19, 9.63, 10.17], [2.57, 12.54, 8.3], [9.56, 13.76, 1.8]], "Se": [[5.38, 12.18, 13.04], [11.21, 13.99, 0.23], [8.21, 3.2, 9.44], [1.66, 10.87, 12.14], [0.84, 1.8, 9.82], [7.52, 14.27, 0.74], [0.13, 7.13, 4.75], [12.38, 13.8, 5.77], [6.54, 5.67, 3.48], [0.4, 2.66, 5.32], [4.44, 8.62, 13.7], [3.33, 0.94, 13.02], [3.57, 13.29, 6.32], [2.54, 1.01, 2.36], [7.57, 4.07, 12.96], [0.2, 4.88, 1.51], [13.41, 9.6, 9.67], [1.22, 7.85, 0.12], [6.44, 12.91, 4.61], [4.28, 2.76, 9.8], [2.47, 9.44, 3.74], [9.48, 12.06, 6.56], [6.06, 10.7, 1.68], [2.19, 4.88, 7.86], [9.45, 8.98, 8.14], [7.43, 9.09, 4.64], [13.08, 6.69, 12.1], [10.88, 8.27, 4.55], [8.33, 12.33, 10.58], [2.64, 10.16, 8.37], [12.83, 9.94, 13.58], [3.71, 13.27, 10.26], [11.74, 12.55, 11.64], [2.92, 4.83, 4.05], [4.74, 7.28, 6.37], [1.53, 4.42, 12.38], [14.01, 10.33, 6.23], [4.01, 4.22, 0.67], [9.01, 10.62, 14.08], [10.23, 8.84, 11.29], [9.49, 11.64, 2.88], [11.92, 4.92, 3.72], [13.77, 10.14, 2.43], [6.52, 0.69, 11.86], [12.78, 1.54, 2.69], [2.48, 11.63, 0.63], [11.35, 3.96, 13.6], [10.75, 0.28, 8.67], [6.09, 10.76, 7.93], [9.1, 3.27, 1.85], [9.07, 6.61, 0.53], [10.0, 1.3, 12.27], [5.61, 3.55, 6.74], [0.33, 13.33, 8.19], [5.77, 1.94, 3.3], [8.41, 5.91, 6.55], [12.17, 3.73, 10.02], [14.42, 0.07, 13.94], [11.98, 6.42, 7.31], [0.99, 13.42, 4.35], [10.6, 3.13, 6.51], [6.78, 0.2, 8.07], [9.62, 0.39, 4.03], [2.05, 7.53, 10.96]], "Si": [[0.25, 9.36, 4.34], [12.46, 6.7, 5.09], [9.32, 4.43, 14.46], [2.35, 8.8, 12.81], [10.09, 7.47, 6.57], [12.48, 8.86, 11.64], [8.7, 12.89, 4.62], [6.77, 7.01, 5.37], [8.11, 2.34, 11.57], [14.29, 12.59, 6.09], [4.52, 10.73, 0.03]]}}, "density": {"method": "The volume that VASP's r²SCAN+rVV10 gave after the learned potential's quench.", "known_error": "It was about 4% under the measured density in 32 chalcogenide glasses and films.", "g_per_cm3": 3.88}, "thermal_conductivity": {"method": "Calculated by the harmonic theory of Allen and Feldman, in r²SCAN+rVV10 without spin, by our plane-wave PAW DFT code. That relaxed the cell's atoms again at its volume, to 0.003 eV/Å, and found its force constants by perturbation theory, at 300 eV and Γ. They were interpolated to 4×4×4 wavevectors, with the long-ranged forces of the Born charges. A mode's diffusivity sums its couplings to the others by the heat flux, and we gave that sum's delta function a Gaussian's standard deviation of 0.45 meV, which is four spacings of the lower half of the modes. The modes have Bose–Einstein statistics, and the structure is frozen at every temperature. Anharmonicity, the long free paths of sound waves, any electrons' heat and a film's interfaces are left out.", "known_error": "It usually reads low, and it failed its check on changes. For about 35 chalcogenide glasses and films at room temperature, it gave a median of about 0.75 of the measured value, and 0.6 to 1.15 for eight in ten. Most bulk selenides read about 0.7, as did Ge₂Sb₂Te₅, the best-measured film, while one laboratory's films and two Te-rich glasses mostly read high. It followed the changes among bulk Ge–Ga–Se glasses, but among like tellurides it did worse than assuming none. Other temperatures are unchecked, and many such glasses soften or crystallise below 600 K.", "at_300_k_w_per_m_k": 0.151, "along_x_y_and_z_at_300_k_w_per_m_k": [0.169, 0.135, 0.151], "by_temperature_w_per_m_k": {"100 K": 0.134, "150 K": 0.143, "200 K": 0.148, "250 K": 0.15, "300 K": 0.151, "400 K": 0.153, "500 K": 0.154, "600 K": 0.154}}, "dielectric_response": {"method": "Perturbation theory in r²SCAN+rVV10 by our DFT code, on one shifted k-point, with the ions' part from the harmonic modes at Γ. One soft mode can dominate that part in a cell.", "known_error": "These weren't checked against measurements, and defect levels in a quenched cell's gap can inflate them. In 99 chalcogenide cells the electronic constant was a median 6% above that of a method in VASP, and the static one 9%.", "electronic_dielectric_constant": 6.11, "static_dielectric_constant": 8.46, "mean_born_charges_e": {"Ge": 2.24, "Se": -1.28, "Si": 2.34}}, "run_times": ["r²SCAN+rVV10 relaxation, perturbation theory with a field and Allen–Feldman sums in our DFT code (100 atoms): 941 s on 16 vCPUs (AMD EPYC)."]}